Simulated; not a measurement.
{"material": "amorphous SiO₂/largely crystalline HfO₂ with an oxide layer of 50% La and 50% Mo", "family": "dipole layers between amorphous silica and largely crystalline hafnia", "design": {"dopant": "La", "codopant": "Mo", "share": 50}, "added_cations_1e14_per_cm2": {"La": 3.63, "Mo": 3.63}, "method": "Learned potentials made this structure. NEP89 quenched the two films, and PET-MAD relaxed them, and then, with every mass set to 25 u, melted the middle of the stack at 5000 K, held it at 3200 K for 4.5 ps, cooled it to 1400 K in 9 ps and then to 100 K, and relaxed it. r²SCAN at 500 eV (PAW, Γ point, dipole correction) then relaxed it for up to 12 steps, towards 0.12 eV/Å. Atoms tagged 0 stayed where the potentials put them, and those tagged 2 moved as one body. The undoped stacks' and crystalline oxides' values were calculated beforehand in the DFT code, with the same PAW files. A threshold shift is the vacuum step of a blank, which is the same stack with a layer of HfO₂, less this stack's.", "check_against_measurements": "This method missed its check: for six elements, differences between mean shifts were 0.32 V off, where 0.25 was allowed and predicting no change gives 0.44. That supports a large change's direction, and not its size. The other quantities are unchecked. No measured shift was compared for Mo.", "limits": "There is no silicon channel, gate metal or fixed charge, and the layer was put at the interface by hand. The potentials have no explicit long-range electrostatics. PET-MAD's energies favour large dipoles more than r²SCAN's do, so it probably exaggerates differences between layers. The slab's free faces can set its gap. The melt's height is fixed by an assumed volume for each oxide, which the added thickness mostly repeats.", "note": "This is one small glass. Its step scatters from glass to glass by 0.6 to 1.2 V, depending on the layer, so only the mean of many is a prediction. A state's shares are as the DFT code divides it among the atoms, and another division would give other shares.", "zero_of_the_shifts": "The blank only adds HfO₂ to HfO₂, which should shift nothing, yet its vacuum step lies 0.26 ± 0.05 V from that of the stack with no layer, for an unknown cause. So the zero of these shifts is unsure by about that much, and those from the blank were mostly more negative than the measured ones.", "threshold_shift_of_all_cells_V": {"mean": -0.446, "standard_error": 0.066, "cells": 127, "mean_from_the_stack_with_no_layer": -0.179}, "r2SCAN": {"vacuum_step_hafnia_less_silica_eV": -0.43, "slab_gap_eV": 2.402, "highest_filled_state_shares": {"Si": 0.0, "O": 0.95, "Hf": 0.05, "Mo": 0.0, "La": 0.0}, "lowest_empty_state_shares": {"Si": 0.0, "O": 0.39, "Hf": 0.02, "Mo": 0.58, "La": 0.02}, "threshold_shift_V": -0.963, "largest_force_left_eV_per_angstrom": 0.115, "dopants": {"La": {"effective_coordination_number": 5.47, "oxygen_bond_angstrom": 2.42, "share_of_its_oxygens_on_Si": 0.09, "share_of_its_oxygens_on_Hf": 0.59}, "Mo": {"effective_coordination_number": 4.18, "oxygen_bond_angstrom": 1.792, "share_of_its_oxygens_on_Si": 0.12, "share_of_its_oxygens_on_Hf": 0.35}}, "Si_O_Si_bridges": 46, "oxygens_on_one_Si": 4, "O_O_bonds": 0}, "structure_from_the_learned_potentials": {"cell_angstrom": [10.5, 10.5, 30.0], "elements": "Si O O O O O O O O O Si Si O Si O O O O O Si O O Si Si Si O O Si O O O O O Si Si Si Si O O O Si O Si O O Si O Si O O O O O O O Si Si O O Si O Si Si O O Si O O O O O Si Hf Hf O Hf Hf O O O Hf O Hf O O O O O O O O O O O Hf Hf O O O O O O O O O O O Hf O O O Hf O Hf Hf O Hf O O Hf O Hf Hf O O Hf O O Hf O O Hf Hf O Hf O O O Hf O Hf O O Hf O Mo O La La O O O O La Mo O La O O O O O O O Mo O Mo O O O", "tags": "01001000000011111010000110011010001111010101011010101011001001100001111011121212221222222221112211222112122112121211121212221112211121211112122111111111111111111111111111", "positions_angstrom": [[1.001, 0.464, 6.154], [0.781, 9.139, 9.858], [0.733, 9.462, 5.528], [10.414, 1.648, 5.813], [2.854, 7.563, 10.364], [9.079, 9.995, 8.491], [3.467, 5.588, 7.366], [7.79, 6.24, 5.166], [2.524, 7.428, 5.541], [0.857, 7.606, 7.479], [3.625, 1.691, 6.618], [9.263, 5.832, 5.749], [9.096, 2.034, 12.198], [4.373, 8.08, 10.34], [6.248, 1.91, 12.251], [7.478, 4.143, 12.042], [7.495, 6.712, 11.586], [1.061, 4.887, 7.716], [10.409, 0.984, 10.16], [0.24, 6.236, 8.109], [2.949, 3.075, 7.105], [9.174, 3.035, 7.846], [0.988, 7.881, 5.877], [8.245, 5.312, 11.208], [2.398, 3.844, 11.155], [4.939, 6.402, 5.218], [7.831, 2.153, 5.788], [0.085, 1.638, 11.616], [0.415, 6.538, 9.677], [4.55, 7.909, 7.298], [4.793, 1.642, 10.096], [6.599, 3.22, 7.846], [0.977, 0.293, 7.76], [2.572, 4.368, 7.979], [7.64, 2.57, 11.674], [0.079, 10.341, 9.038], [0.595, 5.944, 12.503], [7.41, 9.078, 10.378], [10.41, 6.859, 5.156], [5.187, 8.139, 11.753], [3.802, 6.824, 6.333], [7.709, 2.358, 10.064], [9.294, 2.764, 6.222], [8.156, 4.83, 9.63], [5.089, 1.95, 5.95], [6.857, 8.231, 11.656], [2.709, 4.108, 9.574], [7.906, 3.385, 8.823], [0.562, 10.398, 17.386], [3.947, 0.714, 7.851], [0.749, 0.649, 12.75], [9.305, 6.053, 7.373], [1.153, 2.824, 11.387], [6.349, 5.993, 7.328], [0.529, 5.848, 14.09], [4.645, 1.911, 11.679], [7.565, 9.588, 8.822], [6.233, 4.165, 5.391], [0.782, 7.499, 11.998], [6.339, 5.727, 5.721], [6.504, 0.295, 8.596], [4.943, 0.427, 9.058], [1.235, 7.728, 10.46], [2.498, 0.951, 5.706], [7.126, 8.416, 7.803], [6.422, 2.822, 6.259], [9.533, 4.225, 5.496], [9.742, 5.352, 11.805], [5.408, 7.097, 9.54], [3.79, 3.294, 11.808], [4.425, 9.556, 9.721], [5.906, 7.376, 8.033], [3.849, 0.12, 19.471], [9.017, 3.006, 20.667], [7.306, 0.936, 15.027], [8.81, 7.036, 24.415], [7.418, 5.508, 18.333], [1.807, 8.29, 22.831], [10.486, 9.573, 21.121], [1.81, 0.315, 23.025], [3.559, 9.702, 23.314], [5.309, 8.29, 22.833], [8.881, 8.143, 20.778], [0.063, 5.886, 24.838], [3.559, 3.079, 24.786], [8.81, 5.563, 23.029], [0.06, 8.326, 24.787], [5.308, 3.04, 22.829], [7.056, 3.078, 24.785], [7.059, 8.328, 24.79], [3.561, 0.639, 24.839], [0.515, 4.348, 16.37], [8.859, 4.24, 19.097], [1.108, 7.555, 18.848], [3.56, 4.451, 23.314], [0.06, 9.701, 23.317], [1.652, 4.719, 18.869], [7.703, 6.675, 20.003], [0.06, 3.078, 24.783], [7.059, 0.639, 24.844], [1.81, 3.041, 22.829], [6.558, 10.107, 17.271], [10.414, 4.359, 21.158], [3.56, 5.888, 24.841], [1.843, 9.946, 19.407], [8.809, 8.29, 22.833], [5.312, 0.315, 23.025], [1.745, 8.825, 17.403], [5.416, 9.142, 19.22], [5.308, 5.565, 23.026], [8.664, 0.882, 17.779], [7.059, 9.701, 23.319], [3.207, 6.887, 20.481], [1.811, 7.035, 24.413], [5.26, 3.199, 20.606], [5.302, 5.034, 14.85], [5.121, 8.4, 17.261], [8.809, 0.314, 23.03], [3.754, 4.184, 17.213], [5.31, 1.786, 24.413], [8.391, 8.852, 15.778], [8.809, 1.786, 24.414], [5.309, 7.036, 24.415], [7.058, 5.889, 24.839], [3.542, 9.517, 21.183], [1.745, 8.301, 20.696], [5.678, 1.226, 20.003], [0.06, 0.638, 24.84], [1.811, 1.788, 24.412], [9.414, 6.137, 17.684], [0.205, 2.118, 19.454], [10.27, 0.212, 19.271], [7.058, 4.452, 23.314], [3.739, 4.338, 21.059], [0.061, 4.452, 23.313], [6.556, 6.928, 17.171], [7.094, 3.816, 21.143], [7.144, 9.292, 21.159], [7.142, 10.443, 19.358], [1.812, 5.566, 23.022], [3.476, 5.479, 19.068], [3.556, 8.329, 24.784], [8.809, 3.04, 22.83], [10.494, 5.593, 19.471], [9.823, 0.599, 15.187], [0.966, 0.493, 14.605], [7.146, 8.856, 13.099], [1.74, 2.587, 17.744], [5.464, 7.421, 20.792], [0.024, 6.965, 20.96], [3.978, 0.74, 12.523], [8.799, 9.181, 19.08], [3.442, 2.056, 19.226], [5.352, 10.486, 14.102], [10.333, 5.88, 15.92], [1.831, 9.559, 15.108], [6.864, 7.001, 14.671], [1.829, 1.835, 15.279], [6.663, 3.937, 17.068], [3.568, 9.841, 17.515], [5.503, 4.967, 19.28], [0.839, 7.334, 16.249], [8.681, 5.754, 15.226], [4.9, 2.238, 15.451], [8.127, 0.006, 16.259], [5.17, 8.511, 15.279], [5.15, 3.828, 16.116], [1.918, 5.181, 11.92], [3.722, 7.077, 17.815], [8.522, 1.075, 20.326]]}, "structure_after_r2SCAN": {"cell_angstrom": [10.5, 10.5, 30.0], "elements": "Si O O O O O O O O O Si Si O Si O O O O O Si O O Si Si Si O O Si O O O O O Si Si Si Si O O O Si O Si O O Si O Si O O O O O O O Si Si O O Si O Si Si O O Si O O O O O Si Hf Hf O Hf Hf O O O Hf O Hf O O O O O O O O O O O Hf Hf O O O O O O O O O O O Hf O O O Hf O Hf Hf O Hf O O Hf O Hf Hf O O Hf O O Hf O O Hf Hf O Hf O O O Hf O Hf O O Hf O Mo O La La O O O O La Mo O La O O O O O O O Mo O Mo O O O", "tags": "01001000000011111010000110011010001111010101011010101011001001100001111011121212221222222221112211222112122112121211121212221112211121211112122111111111111111111111111111", "positions_angstrom": [[1.001, 0.464, 6.154], [0.787, 9.153, 9.857], [0.733, 9.462, 5.528], [10.414, 1.648, 5.813], [2.875, 7.572, 10.355], [9.079, 9.995, 8.491], [3.467, 5.588, 7.366], [7.79, 6.24, 5.166], [2.524, 7.428, 5.541], [0.857, 7.606, 7.479], [3.625, 1.691, 6.618], [9.263, 5.832, 5.749], [9.16, 1.99, 12.184], [4.402, 8.071, 10.349], [6.32, 1.883, 12.257], [7.565, 4.116, 12.043], [7.529, 6.668, 11.557], [1.061, 4.887, 7.716], [10.42, 1.03, 10.096], [0.24, 6.236, 8.109], [2.949, 3.075, 7.105], [9.174, 3.035, 7.846], [0.988, 7.881, 5.877], [8.302, 5.282, 11.185], [2.455, 3.809, 11.146], [4.939, 6.402, 5.218], [7.831, 2.153, 5.788], [0.142, 1.623, 11.572], [0.423, 6.556, 9.668], [4.55, 7.909, 7.298], [4.791, 1.576, 10.159], [6.599, 3.22, 7.846], [0.977, 0.293, 7.76], [2.572, 4.368, 7.979], [7.702, 2.537, 11.676], [0.078, 10.345, 9.033], [0.673, 5.924, 12.456], [7.438, 9.058, 10.366], [10.41, 6.859, 5.156], [5.244, 8.145, 11.745], [3.802, 6.824, 6.333], [7.735, 2.355, 10.058], [9.294, 2.764, 6.222], [8.175, 4.826, 9.609], [5.089, 1.95, 5.95], [6.912, 8.197, 11.644], [2.764, 4.08, 9.56], [7.906, 3.385, 8.823], [1.051, 10.156, 17.34], [3.947, 0.714, 7.851], [0.892, 0.574, 12.572], [9.305, 6.053, 7.373], [1.164, 2.85, 11.358], [6.349, 5.993, 7.328], [0.626, 5.795, 14.031], [4.702, 1.837, 11.757], [7.565, 9.588, 8.822], [6.233, 4.165, 5.391], [0.819, 7.494, 11.986], [6.339, 5.727, 5.721], [6.504, 0.295, 8.596], [4.942, 0.417, 9.067], [1.256, 7.742, 10.45], [2.498, 0.951, 5.706], [7.126, 8.416, 7.803], [6.422, 2.822, 6.259], [9.533, 4.225, 5.496], [9.798, 5.351, 11.774], [5.417, 7.075, 9.536], [3.806, 3.211, 11.838], [4.445, 9.527, 9.694], [5.906, 7.376, 8.033], [4.274, -0.2, 19.349], [9.546, 2.701, 20.602], [7.672, 0.59, 14.926], [9.326, 6.702, 24.358], [7.898, 5.211, 18.271], [2.322, 7.957, 22.774], [10.97, 9.26, 21.059], [2.326, -0.018, 22.969], [4.075, 9.369, 23.258], [5.825, 7.957, 22.776], [9.35, 7.84, 20.718], [0.578, 5.553, 24.782], [4.075, 2.746, 24.729], [9.325, 5.23, 22.972], [0.575, 7.992, 24.731], [5.823, 2.706, 22.773], [7.571, 2.745, 24.728], [7.574, 7.995, 24.734], [4.076, 0.306, 24.782], [0.966, 4.217, 16.27], [9.351, 3.953, 19.036], [1.626, 7.241, 18.783], [4.075, 4.118, 23.258], [0.575, 9.367, 23.26], [2.122, 4.389, 18.806], [8.147, 6.392, 19.945], [0.576, 2.744, 24.727], [7.574, 0.305, 24.787], [2.326, 2.707, 22.773], [6.99, 9.785, 17.188], [10.935, 4.043, 21.1], [4.076, 5.555, 24.785], [2.304, 9.604, 19.348], [9.324, 7.957, 22.776], [5.827, -0.019, 22.968], [2.159, 8.546, 17.353], [5.888, 8.864, 19.144], [5.824, 5.232, 22.969], [9.11, 0.566, 17.659], [7.575, 9.368, 23.262], [3.655, 6.507, 20.476], [2.327, 6.702, 24.356], [5.855, 2.891, 20.594], [5.766, 4.777, 14.838], [5.579, 8.038, 17.227], [9.324, -0.019, 22.973], [4.227, 3.899, 17.175], [5.826, 1.453, 24.356], [8.814, 8.532, 15.661], [9.325, 1.453, 24.358], [5.824, 6.703, 24.358], [7.573, 5.556, 24.782], [4.034, 9.184, 21.106], [2.238, 7.968, 20.644], [6.108, 0.969, 19.878], [0.576, 0.305, 24.783], [2.326, 1.454, 24.356], [9.907, 5.94, 17.719], [0.655, 1.813, 19.393], [10.737, -0.092, 19.214], [7.574, 4.118, 23.258], [4.251, 3.944, 20.978], [0.576, 4.118, 23.257], [7.052, 6.64, 17.117], [7.641, 3.538, 21.119], [7.632, 9.012, 21.091], [7.603, 10.156, 19.28], [2.328, 5.232, 22.966], [3.967, 5.071, 19.088], [4.071, 7.996, 24.728], [9.324, 2.707, 22.774], [10.997, 5.288, 19.432], [10.268, 0.255, 15.116], [1.353, 0.348, 14.388], [7.282, 8.782, 13.073], [2.125, 2.314, 17.584], [5.906, 7.147, 20.707], [0.5, 6.666, 20.898], [4.1, 0.658, 12.637], [9.266, 8.894, 19.02], [3.774, 1.647, 18.969], [5.522, 10.252, 14.172], [10.665, 5.707, 15.924], [2.347, 9.485, 14.819], [7.287, 6.772, 14.587], [2.12, 1.738, 15.086], [7.113, 3.608, 17.038], [4.009, 9.475, 17.408], [6.037, 4.642, 19.256], [1.202, 7.188, 16.155], [8.965, 5.43, 15.401], [5.306, 1.964, 15.402], [8.522, -0.312, 16.155], [5.556, 8.177, 15.246], [5.61, 3.548, 16.078], [1.998, 5.183, 11.859], [4.295, 6.69, 17.884], [8.968, 0.793, 20.238]]}, "run_times": ["melt and quench of 2 cells with the learned potential PET-MAD, 64 runs (170 atoms): 2,538 to 6,444 s each on 4 vCPUs (AMD EPYC, Intel Xeon).", "r²SCAN relaxation, 128 runs (170 atoms): 143 to 1,009 s each on 16 vCPUs (AMD EPYC, Intel Xeon).", "HSE06 single point, 4 runs (170 atoms): 505 to 1,265 s each on 16 vCPUs (AMD EPYC, Intel Xeon)."]}